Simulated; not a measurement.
{"formula": "TlReOCl4", "space_group": "C2/m", "property": "a calculation that gave no result", "of": {"calculation": "a fit to the energies of spin orders", "settings": {"transition": "Néel"}}, "method": {"name": "a fit to the energies of spin orders, for the crystal as relaxed in r²SCAN+rVV10", "program": "The DFT code for the ground state"}, "notes": ["The remaining notes are on the crystal's structure and ground state.", "Without a U, the gap in r²SCAN+rVV10 of a compound with moments on an open d shell can be several times too narrow.", "The magnetic orders were compared without spin–orbit coupling, which is strong on Re, and can change which is lowest.", "r²SCAN+rVV10 can choose the wrong magnetic order, or give one to a crystal that really has none."], "caution": "The crystal's structure or ground state is in some doubt; see the notes after the results.", "structure": {"cell": {"a": 12.054, "b": 3.729, "c": 7.466, "beta": 109.32}, "sites": [["Tl", "2a", 0, 0, 0], ["Re", "2d", 0, 0.5, 0.5], ["O", "2c", 0, 0, 0.5], ["Cl", "4i", 0.3504, 0, 0.2009], ["Cl", "4i", 0.3598, 0, 0.6552]], "relaxed_in": "r²SCAN+rVV10", "starting_structure": "a calculated one, made by putting other elements into a structure from the Materials Project or the Crystallography Open Database and relaxing it with the learned potential PET-OMat"}, "ground_state": {"method": "r²SCAN+rVV10", "program": "dft", "energy_above_hull_meV_per_atom": 13, "magnetic_order": "antiferromagnetic"}, "notes_on_the_results": {"notes": ["The calculation in r²SCAN+rVV10 gave no ordering temperature. The couplings were to be fitted to the energies of collinear orders. 14 runs were made, in cells of up to 28 atoms, of which 2 are left out, for moments that changed their sizes or directions. The k-meshes have 30 to 75 points. The order's distortion, which is averaged out of the structure, is left out of these runs too. It lowers the calculated order, so the model can understate that order's stability and its ordering temperature. That leaves too few to fix the couplings, so there are no values. Spins that turn over or change size with their order don't follow a Heisenberg model.", "The remaining notes are on the crystal's structure and ground state.", "In its magnetic order, a distortion shifts atoms by up to 0.01 Å, which is averaged out in the structure that is given."]}, "run_times": {"this_calculation": ["r²SCAN+rVV10 single point, 16 runs (spin-polarised): from 9 s (14 atoms, 60 k-points) to 30 s (28 atoms, 36 k-points) on 16 vCPUs (Intel Xeon), summing to 4.3 min."]}}